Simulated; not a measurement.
{"formula": "Zr2Zn3Ga", "space_group": "Fmmm", "property": "relaxed structure and formation energy", "method": {"name": "r²SCAN", "program": "dft", "known_error": "On alloys and other crystals with few anions or none in our tests, it missed measured formation enthalpies by 0.05 eV per atom and volumes by 1.5% on average. Its competing phases and elements may have used any of our builds. Put on one zero, their energies agreed within 0.13 meV per atom in nine of ten, but about one magnetic run in fifty ended in another state."}, "notes": ["A learned potential took the relaxation's first steps, and DFT finished it. No distortion of lower symmetry was looked for, except any that an order of spins or orbitals brings, so the crystal may be unstable against one.", "The hull is built from a list of measured and predicted phases of these elements, in the same method. Most of those were relaxed by a learned potential and then loosely by DFT, which in a few left the potential's cell as it was.", "In our tests the cohesive energies of 22 transition metals missed by 0.4 eV per atom on average, and a compound carries its elements' errors in proportion.", "The states at the Fermi level are averaged over about 0.1 eV.", "A label such as Zr1 counts that element's sites, in the structure's order.", "The formation energy is relative to ω-Zr (lower in r²SCAN than its usual form), hcp Zn and α-Ga.", "Our list of phases has no other structure of this formula, so none was compared."], "structure": {"cell": {"a": 6.49, "b": 8.531, "c": 14.773}, "sites": [["Zr", "8f", 0.25, 0.25, 0.25], ["Zr", "8g", 0.2484, 0, 0], ["Zn", "8i", 0, 0, 0.1658], ["Zn", "16m", 0, 0.2489, 0.0828], ["Ga", "8i", 0, 0, 0.3337]], "relaxed_in": "r²SCAN", "before_relaxation": {"source": "a calculated one from the Alexandria database", "space_group": "Fmmm", "cell": {"a": 6.489, "b": 8.642, "c": 14.925}, "sites": [["Zr", "8f", 0.25, 0.25, 0.25], ["Zr", "8g", 0.2486, 0, 0], ["Zn", "8i", 0, 0, 0.1659], ["Zn", "16m", 0, 0.249, 0.0828], ["Ga", "8i", 0, 0, 0.3337]]}}, "values": {"formation_energy_eV_per_atom": -0.469, "energy_above_hull_meV_per_atom": 0, "cohesive_energy_eV_per_atom": 3.57, "band_gap_eV": 0.0, "states_at_fermi_level_per_eV_per_atom": 0.42, "unenhanced_sommerfeld_coefficient_mJ_per_K2_per_mol_of_atoms": 0.99, "density_g_per_cm3": 7.28, "volume_Å3_per_atom": 17.04, "magnetic_order": "none", "dimensions_of_bonding": 3, "is_polar": false, "nearest_neighbours_Å": {"Zn–Zn": 2.45, "Zn–Ga": 2.47, "Zr–Zn": 2.93, "Zr–Ga": 2.95}, "neighbours": {"Zr1": "4 Ga at 2.95 Å, 8 Zn (4 at 2.95 and 4 at 2.96 Å) and 2 Zr at 3.24 Å", "Zr2": "10 Zn (6 at 2.93 and 4 at 2.96 Å), 2 Ga at 2.95 Å and 2 Zr at 3.22 and 3.27 Å", "Zn1": "2 Zn at 2.45 Å, 1 Ga at 2.48 Å and 6 Zr (2 at 2.93 and 4 at 2.95 Å)", "Zn2": "2 Zn at 2.45 Å, 1 Ga at 2.47 Å and 6 Zr (2 at 2.93 and 4 at 2.96 Å)", "Ga": "3 Zn (2 at 2.47 and 1 at 2.48 Å) and 6 Zr at 2.95 Å"}, "lowest_mixture_of_other_formulas": [{"formula": "ZrZn2", "space_group": "Fd-3m", "share_of_atoms": 0.5, "formation_energy_eV_per_atom": -0.374, "structure_is_from": "the Materials Project"}, {"formula": "ZrZnGa", "space_group": "Pnma", "share_of_atoms": 0.5, "formation_energy_eV_per_atom": -0.561, "structure_is_by_analogy": true}], "energy_above_that_mixture_meV_per_atom": -1}, "notes_on_the_results": {"notes": ["The relaxed crystal is itself among the listed phases, one from Alexandria.", "No lower state came from starting with parallel or opposed spins."]}, "run_times": {"relaxation_and_ground_state": ["The learned potential PET-MAD, first guess at the structure, which DFT may not use (12 atoms): 10 s on 4 vCPUs (Intel Xeon).", "r²SCAN single point, 10 runs (12 atoms): from 8 s (192 k-points, light settings) to 53 s (189 k-points, spin-polarised, light settings) on 4 vCPUs, summing to 4.0 min.", "r²SCAN single point, 3 runs: from 12 s (12 atoms, 504 k-points) to 24 s (24 atoms, 96 k-points, spin-polarised, light settings) on 16 vCPUs, summing to 59 s.", "r²SCAN relaxation (12 atoms, 189 k-points, 5 steps): 25 s on 4 vCPUs (AMD EPYC).", "r²SCAN single point with band energies (12 atoms, 240 k-points, bands at 195 k-points): 27 s on 4 vCPUs (AMD EPYC 9R45).", "Together these used 36 vCPU-minutes."]}}